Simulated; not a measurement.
{"formula": "La5MgRe3O16", "space_group": "P-1", "property": "surface energy and band edges", "of": {"face": "(0 0 1)", "terminations": ["O, with La2O at 0.15 Å beneath it as cut", "O, with MgReO2 at 0.37 Å beneath it as cut"]}, "method": {"name": "r²SCAN on a slab", "program": "dft"}, "notes": ["The cut breaks 22.0 La–O (2.45 to 3.16 Å), 3.1 Mg–O (2.08 Å) and 3.1 Re–O (1.92 Å) bonds per nm², for the two new faces together.", "The slab's two sides differ, so its energy and stress are their means, and any pair of numbers is in the order of the terminations.", "The slab is bare and stoichiometric. A learned potential (PET-OMat) chose its cut.", "The values leave out spin–orbit coupling.", "The remaining notes are on the crystal's structure and ground state.", "The magnetic orders were compared without spin–orbit coupling, which is strong on Re, and can change which is lowest.", "r²SCAN can choose the wrong magnetic order, or give one to a crystal that really has none."], "caution": "Some of these results are doubtful; see the notes after them.", "values": {"mean_surface_energy_J_per_m2": null, "ionisation_energy_eV": null, "electron_affinity_eV": null}, "structure": {"cell": {"a": 5.637, "b": 5.638, "c": 10.17, "alpha": 93.47, "beta": 93.28, "gamma": 90.87}, "sites": [["La", "1a", 0, 0, 0], ["La", "2i", 0.0325, 0.5066, 0.7036], ["La", "2i", 0.4857, 0.9738, 0.3036], ["Mg", "1h", 0.5, 0.5, 0.5], ["Re", "1b", 0, 0, 0.5], ["Re", "2i", 0.4447, 0.4439, 0.105], ["O", "2i", 0.0726, 0.0742, 0.6847], ["O", "2i", 0.1917, 0.28, 0.4639], ["O", "2i", 0.2249, 0.2207, 0.1749], ["O", "2i", 0.2289, 0.6956, 0.1341], ["O", "2i", 0.2961, 0.8002, 0.499], ["O", "2i", 0.2975, 0.7647, 0.8655], ["O", "2i", 0.3099, 0.3051, 0.935], ["O", "2i", 0.4581, 0.4577, 0.6987]], "relaxed_in": "r²SCAN", "starting_structure": "a measured one from the Crystallography Open Database", "slab": {"atoms": 150, "thickness_A": 30.4, "surface_cell": {"a": 7.91, "b": 8.03, "gamma": 90.0}}}, "ground_state": {"method": "r²SCAN", "program": "dft", "energy_above_hull_meV_per_atom": 9, "magnetic_order": "antiferromagnetic"}, "notes_on_the_results": {"notes": ["Those differ slightly, which adds to the error of any difference between the runs, and can by itself fail a check.", "As cut, the slab has an electric field inside, from a polar cut or from charge that passes between its sides, and it wasn't relaxed. Another termination of this face needn't have one. Such a field tilts a slab's levels, and makes its energy depend on its thickness. So its figures are unreliable, and none is given as a value.", "The remaining notes are on the crystal's structure and ground state.", "Without a U, the gap in r²SCAN of a compound with moments on an open d shell can be several times too narrow."], "on_the_method": {"known_error": "None applies, since it gives no value."}}, "run_times": {"this_property": ["The learned potential PET-OMat, first guess at the structure, which DFT may not use (50 atoms): 9 s on 4 vCPUs (AMD EPYC).", "The learned potential PET-OMat, screening and relaxations of candidate slabs, 6 runs: from 11 s (at most 96 atoms) to 36 min (at most 200 atoms, 13 faces) on 16 vCPUs, summing to 60 min.", "r²SCAN relaxation in a fixed cell, 5 runs (spin-polarised, cell with vacuum): from 7.4 min (100 atoms, 4 k-points, 16 steps) to 19 min (100 atoms, 16 k-points, 6 steps) on 16 vCPUs, summing to 66 min.", "r²SCAN relaxation in a fixed cell, 2 runs (spin-polarised, cell with vacuum): 16 min (300 atoms, 3 k-points, 9 steps) and 68 min (150 atoms, 16 k-points, 19 steps) on 32 vCPUs (Intel Xeon).", "r²SCAN single point, 15 runs (spin-polarised): from 72 s (50 atoms, 54 k-points) to 38 min (150 atoms, 16 k-points, cell with vacuum) on 16 vCPUs, summing to 3.0 h.", "r²SCAN single point, 5 runs (spin-polarised, cell with vacuum): from 19 min (300 atoms, 8 k-points) to 74 min (150 atoms, 49 k-points) on 32 vCPUs (Intel Xeon), summing to 3.3 h.", "r²SCAN single point with band energies, 2 runs (spin-polarised, cell with vacuum): 26 min (300 atoms, 8 k-points, bands at 11 k-points) and 27 min (150 atoms, 25 k-points, bands at 14 k-points) on 32 vCPUs (Intel Xeon).", "r²SCAN single point with band energies, 3 runs (spin-polarised): from 34 s (50 atoms, 12 k-points, bands at 1 k-point) to 15 min (150 atoms, 16 k-points, bands at 20 k-points, cell with vacuum) on 16 vCPUs (Intel Xeon), summing to 18 min.", "r²SCAN single point, with its SCF unconverged (150 atoms, 49 k-points, spin-polarised, cell with vacuum): 6.8 h on 32 vCPUs (Intel Xeon).", "r²SCAN single point, out of memory (150 atoms, 49 k-points, spin-polarised, cell with vacuum): 6 s on 32 vCPUs (Intel Xeon).", "r²SCAN single point (150 atoms, 49 k-points, spin-polarised, cell with vacuum): 5.6 h on 32 vCPUs (Intel Xeon).", "HSE06 single point with band energies (50 atoms, 12 k-points, bands at 1 k-point, spin-polarised): 4.2 min on 32 vCPUs (Intel Xeon).", "HSE06 single point (100 atoms, 4 k-points, spin-polarised, cell with vacuum): 30 min on 16 vCPUs (Intel Xeon).", "HSE06 single point (100 atoms, 6 k-points, spin-polarised, cell with vacuum): 21 min on 32 vCPUs (Intel Xeon).", "Together these used 682 vCPU-hours.", "These runs were for 6 cuts of its faces together."]}}